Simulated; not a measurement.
{"formula": "Mg3Al2Si3O12", "space_group": "Ia-3d", "property": "the optical frequencies, with the atoms that move in each", "method": {"name": "lattice dynamics at Γ, starting from the crystal as relaxed in r²SCAN+rVV10", "program": "our DFT code", "run_in": "r²SCAN+rVV10", "as_run": ["Our DFT code calculated the vibrations at Γ from displacements in r²SCAN+rVV10, for the relaxed crystal."], "in_general": "The harmonic frequencies at the zone centre of the primitive cell are calculated in the ground state's own method and magnetic order, for a metal or an insulator. They leave out the longitudinal shift, anharmonicity and the rest of the zone, so they can't show that a crystal is stable. Against 15 or more crystals' measurements, r²SCAN's and HSE06's highest frequency was typically 2 or 3% off, more if soft. Our DFT code gives the force constants, or VASP the forces on displaced atoms, from which our own scripts take them. The scripts impose the crystal's symmetry and the acoustic sum rule, and find the modes."}, "notes": ["Our DFT code calculated the vibrations at Γ from displacements in r²SCAN+rVV10, for the relaxed crystal."], "structure": {"cell": {"a": 11.423}, "sites": [["Mg", "24c", 0.125, 0, 0.25], ["Al", "16a", 0, 0, 0], ["Si", "24d", 0.375, 0, 0.25], ["O", "96h", 0.0329, 0.5511, 0.3468]], "relaxed_in": "r²SCAN+rVV10", "starting_structure": "a measured one from the Crystallography Open Database"}, "values": {"lowest_optical_vibration_at_Γ_in_cm⁻¹": 132, "highest_vibration_at_Γ_without_the_longitudinal_shift_in_cm⁻¹": 1072}, "notes_on_the_results": {"notes": ["Optical vibrations at Γ in cm⁻¹, each with the element that has the largest share of its kinetic energy: 132 (×3, 79% Mg), 136 (×3, 62% Mg), 141 (74% O), 141 (×3, 53% O), 142 (×3, 93% Mg), 171 (×3, 92% Mg), 175 (×3, 60% Mg), 182 (×3, 77% O), 196 (×3, 80% Mg), 205 (×3, 54% O), 211 (×2, 58% O), 211 (×3, 40% Mg), 211 (×2, 42% Mg), 213 (×3, 63% O), 222 (×3, 58% O), 227 (×3, 44% O), 239 (55% Mg), 262 (×3, 45% O), 268 (×3, 83% O), 271 (×3, 83% Mg), 283 (×3, 84% O), 292 (×3, 39% O), 293 (×3, 64% O), 303 (×2, 72% Mg), 315 (×2, 99% O), 315 (67% O), 315 (55% O), 316 (84% Mg), 324 (×3, 64% O), 329 (×3, 86% Mg), 340 (×3, 54% O), 340 (×3, 43% Mg), 345 (×2, 60% O), 346 (×3, 71% O), 348 (×3, 67% O), 348 (×3, 81% O), 351 (×2, 67% O), 356 (×3, 71% O), 369 (100% O), 377 (×2, 77% O), 378 (53% O), 381 (×2, 81% O), 384 (×3, 87% O), 384 (×3, 60% O), 389 (×3, 79% O), 395 (87% O), 407 (×3, 66% O), 423 (×3, 42% Al), 433 (×2, 50% O), 447 (80% O), 456 (×3, 61% O), 458 (×3, 58% Al), 469 (68% O), 478 (×3, 92% O), 478 (×3, 87% O), 494 (×3, 89% O), 506 (×3, 77% O), 506 (×3, 76% O), 510 (×2, 56% O), 513 (×3, 73% O), 520 (71% Al), 523 (×2, 98% O), 536 (×3, 50% Al), 543 (×3, 43% O), 557 (×2, 77% O), 563 (100% O), 578 (×3, 86% O), 583 (63% O), 587 (×3, 45% O), 600 (×3, 91% O), 629 (×2, 74% O), 639 (×3, 67% O), 647 (×3, 80% O), 650 (×3, 63% O), 660 (×2, 60% O), 671 (×3, 60% O), 716 (66% O), 864 (×3, 63% O), 870 (×2, 100% O), 880 (×3, 58% O), 882 (×3, 79% O), 882 (×3, 60% O), 891 (×3, 94% O), 912 (×3, 62% O), 912 (×3, 59% O), 914 (98% O), 915 (×2, 91% O), 922 (×3, 65% O), 930 (100% O), 948 (×2, 57% O), 950 (×2, 54% O), 963 (×3, 70% O), 981 (×3, 68% O), 982 (×3, 60% O), 1037 (65% O), 1053 (58% O), 1072 (×3, 62% O). In a polar crystal these are the transverse frequencies.", "Each element's frequency in cm⁻¹, if one of its atoms moved in every primitive cell, all in step, with the other atoms held, as a root mean square over sites and directions: Mg 268, Al 467, Si 671 and O 585. The root mean square of all the frequencies at Γ, with the three acoustic ones as zero, is 553 cm⁻¹."]}, "run_times": {"this_calculation": ["Our DFT code, r²SCAN+rVV10 finite-difference Γ-point phonons with their ground state (80 atoms, 3×3×3 k-mesh): 5.0 min on 16 vCPUs (AMD EPYC)."]}}